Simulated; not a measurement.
{"formula": "BaMn2P2", "space_group": "I4/mmm", "property": "sound speeds, the Debye temperature, and rough estimates of the thermal conductivity", "method": {"name": "Christoffel's equation for sound, starting from the crystal as relaxed in BEEF-vdW", "program": "VASP 6.6.1", "run_in": "BEEF-vdW", "by_quantity": ["Debye temperature, longitudinal speed of sound, transverse speed of sound: BEEF-vdW, from the elastic constants"], "in_general": "The elastic constants, from strained cells in the ground state's own method, give the speeds and the Debye temperature. Cahill's model gives the conductivity of a glass, and Slack's formula a rough one for the crystal, with no scattering calculated and the anharmonicity guessed from Poisson's ratio. In our test on 51 measured crystals, with r²SCAN's elastic constants, Slack's was typically off by a factor of 2.6, either way. The ground state's own program gives the stresses. Our own scripts fit the elastic constants to them, and apply the published formulas."}, "values": {"longitudinal_sound_speed_of_a_polycrystal_in_km/s": 4.44, "shear_sound_speed_of_a_polycrystal_in_km/s": 2.69, "Debye_mean_of_the_sound_speeds_in_km/s": 2.95, "highest_sound_speed_in_any_direction_in_km/s": 4.81, "lowest_sound_speed_in_any_direction_in_km/s": 2.45, "acoustic_impedance_of_a_polycrystal_in_MRayl": 21.9, "Debye_temperature_from_the_elastic_constants_in_K": 320, "least_lattice_thermal_conductivity_at_300_K_by_Cahill's_model_in_W/(m_K)": 0.67, "lattice_thermal_conductivity_at_300_K_by_Slack's_formula_in_W/(m_K)": 11.7}, "structure": {"cell": {"a": 4.005, "c": 12.973}, "sites": [["Ba", "2a", 0, 0, 0], ["Mn", "4d", 0, 0.5, 0.25], ["P", "4e", 0, 0, 0.353]], "relaxed_in": "BEEF-vdW", "starting_structure": "a measured one from the Crystallography Open Database"}, "notes_on_the_results": {"notes": ["Sound, from the elastic constants by VASP's BEEF-vdW: in a polycrystal 4.44 km/s lengthwise and 2.69 in shear, from a bulk modulus of 49.9 GPa, a shear modulus of 35.6 GPa and a density of 4.93 g/cm³. Its acoustic impedance is 21.9 MRayl.", "The three waves' speeds in km/s are 4.81, 2.92 and 2.45 along a; 4.12, 2.45 and 2.45 along c. Over all directions they range from 2.45 to 4.81.", "Debye temperature: 320 K, from a mean speed of 2.95 km/s, which is over the single crystal's directions and weights the slowest waves most.", "Cahill's model gives 0.67 W/(m K) at 300 K for the conductivity that its lattice would have as a glass, which is roughly the least that it could have.", "Slack's formula gives 12 W/(m K) at 300 K, for 5 atoms in the primitive cell and a Grüneisen parameter of 1.33, which is only guessed from Poisson's ratio, 0.21. No scattering of phonons was calculated."]}, "run_times": {"this_calculation": ["The learned potential PET-OMat, finite-difference Hessian to precondition DFT's relaxation, 5 runs (5 atoms): 9 to 11 s each on 4 vCPUs (AMD EPYC), summing to 51 s.", "VASP, BEEF-vdW relaxation in a fixed cell for the elastic constants, 5 runs (5 atoms, 17×17×17 k-mesh, spin-polarised): from 10 min (3 steps) to 1.7 h (5 steps) on 16 vCPUs, summing to 3.9 h.", "Together these used 63 vCPU-hours."]}}